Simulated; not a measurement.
{"formula": "Ta6FeAl", "space_group": "Pm-3", "property": "magnetic ground state among collinear orders", "method": {"name": "r²SCAN", "program": "dft", "known_error": "On metals of V to Ni other than oxides and halides in our tests, it told rightly whether a magnet has a net moment or is an antiferromagnet in 82 of 96, made strong magnets' net moments 14% too large on average, and gave moments to 13 of 22 that have no magnetic order. Its competing phases and elements may have used any of our builds. Put on one zero, their energies agreed within 0.13 meV per atom in nine of ten, but about one magnetic run in fifty ended in another state."}, "notes": ["The moments are spins alone, and a site's is that within a sphere whose radius is about 0.4 of its atom's shortest bond.", "The values with spin–orbit coupling rest on a further run, with no atom moved and the spins started along c. All the others leave it out.", "r²SCAN puts the magnetic metals Cr, Fe and Co too low in energy beside many of their compounds, so one that has been made can seem unstable, most of all where that element is among its competing phases.", "Plain r²SCAN's moments in the antiferromagnetic metals that we tested were about right where the measured ones are large, but 1 to 2 μB too high where those are about 2 μB or less. Plain r²SCAN also gives moments, small or large, to many metals that have no magnetic order."], "caution": "Some of these results are doubtful; see the notes after them.", "values": {"magnetic_order": "antiferromagnetic", "kind_of_order_is_decided_in_this_method": true, "net_moment_μB_per_formula_unit": 0.0, "site_moments_μB": {"Fe": [2.23, -2.23]}, "with_spin_orbit": {"sizes_of_spin_moments_μB": {"Fe": 2.24}}, "without_it_on_the_same_k_points": {"sizes_of_spin_moments_μB": {"Fe": 2.23}}, "list_of_orders": [{"order": "the ground state's order (spins opposed in all of the Fe–Fe pairs at 5.13 Å)", "energy_meV_per_magnetic_atom": -68}, {"order": "spins opposed in 2/3 of the Fe–Fe pairs at 5.13 Å", "energy_meV_per_magnetic_atom": -46}, {"order": "spins opposed in 1/3 of the Fe–Fe pairs at 5.13 Å", "energy_meV_per_magnetic_atom": -9.6}, {"order": "parallel spins on Fe", "energy_meV_per_magnetic_atom": 0}]}, "structure": {"cell": {"a": 5.13}, "sites": [["Ta", "6f", 0.2463, 0, 0.5], ["Fe", "1a", 0, 0, 0], ["Al", "1b", 0.5, 0.5, 0.5]], "relaxed_in": "r²SCAN", "starting_structure": "a guess, made by putting other elements into a known structure and scaling its cell"}, "ground_state": {"method": "r²SCAN", "program": "dft", "energy_above_hull_meV_per_atom": 66}, "notes_on_the_results": {"notes": ["By their coarse meshes of k-points, the list's energies can be several meV off.", "Spins are opposed in all of the Fe–Fe pairs at 5.13 Å and in none at 7.25 Å. The spins form alternating (111) layers, 3.0 Å apart.", "This is the lowest state found from eight collinear starts. The list's distances and energies, per Fe, are from rougher runs with fewer k-points, on the structure relaxed from parallel spins. With the two compared states relaxed and with the full k-points, this state lies 69 meV per Fe below the state whose large Fe spins are parallel. The list leaves out the state without moments, which lies at +134."]}}